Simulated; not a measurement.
{"formula": "SrAu5Sb2", "space_group": "Immm", "property": "Bader charges", "method": {"name": "r²SCAN, with Bader's analysis of the density", "program": "our DFT code", "known_error": "In our tests on over 100 crystals, our DFT code's and VASP's mean charges of an element differed by 0.01 e in the median, and by about 0.3 e at most, in perchlorates, where our DFT code's match a calculation with all the electrons."}, "notes": ["Sites are numbered by element in the order of the structure's list, and are given only where an element's atoms differ by 0.05 e or more.", "A Bader charge is not an oxidation state: in a salt it's usually smaller, and in an alloy it also counts how the atoms share the space.", "Our own script averages the atoms' charges, and gives any maximum of the density on a bond between two like atoms of a non-metal or metalloid to those atoms.", "Electrons between the atoms, as in an electride, count as an atom's unless the density has a maximum there.", "The values leave out spin–orbit coupling."], "structure": {"cell": {"a": 4.452, "b": 7.297, "c": 11.376}, "sites": [["Sr", "2a", 0, 0, 0], ["Au", "2d", 0.5, 0, 0.5], ["Au", "8l", 0, 0.1944, 0.3774], ["Sb", "4j", 0.5, 0, 0.2536]], "relaxed_in": "r²SCAN", "starting_structure": "a calculated one from the Alexandria database"}, "values": {"mean_charges_e": {"Sr": 1.51, "Au": -0.45, "Sb": 0.36}, "charges_of_unlike_sites_e": {"Au1": -0.24, "Au2": -0.5}, "mean_basin_volumes_Å3": {"Sr": 19.9, "Au": 23.4, "Sb": 23.8}}, "ground_state": {"method": "r²SCAN", "program": "our DFT code", "energy_above_hull_meV_per_atom": 65, "magnetic_order": "none"}, "run_times": {"this_property": ["Our DFT code, r²SCAN single point with Bader charges (8 atoms, 540 k-points): 29 s on 4 vCPUs (AMD EPYC)."]}}